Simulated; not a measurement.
{"formula": "Ta2VSe2S4", "space_group": "R3m", "property": "electric field gradients and quadrupole couplings", "method": {"name": "r²SCAN+rVV10", "program": "dft", "known_error": "In our tests on 74 crystals, none a known magnet or with a U, 83 quadrupole couplings lay typically 10% from the measured ones, but small ones can be far off, and in four salts with nearly degenerate d orbitals Fe's Mössbauer splittings were mostly 1.6 to 3 times too large."}, "notes": ["The gradients are for atoms at rest. Vzz is the tensor's principal value of largest size. A coupling is the size of eQVzz/h, for the isotope's tabulated quadrupole moment Q (Stone, IAEA, INDC(NDS)-0833, 2021). A site's number counts its element's sites in the structure's order.", "Spin–orbit coupling is left out, which can move the gradients at and beside Ta. In our tests it moved some heavy elements' by next to nothing, and Bi's in Bi₂Se₃ by over half.", "The gradients are those of the magnetic state, whose order, uneven filling of the orbitals or slight distortion can give a site a gradient or an asymmetry that the structure's symmetry forbids. Where it makes a site's atoms differ, the largest is given. An NQR line leaves out the hyperfine field of that order, which would split it.", "The remaining notes are on the crystal's structure and ground state.", "Without a U, r²SCAN+rVV10 can turn an insulating sulfide or selenide with moments into a metal, as r²SCAN did GaV₄S₈ in our tests, though most such metals had no gap in HSE06 either.", "r²SCAN+rVV10 can give a metal moments that are too large, or that the real one lacks, and can choose the wrong order."], "caution": "The crystal's structure or ground state is in some doubt; see the notes after the results.", "structure": {"cell": {"a": 3.328, "c": 56.117}, "sites": [["Ta", "3a", 0, 0, 0], ["Ta", "3a", 0, 0, 0.4433], ["V", "3a", 0, 0, 0.2211], ["Se", "3a", 0, 0, 0.8596], ["Se", "3a", 0, 0, 0.9159], ["S", "3a", 0, 0, 0.0822], ["S", "3a", 0, 0, 0.1377], ["S", "3a", 0, 0, 0.3056], ["S", "3a", 0, 0, 0.361]], "relaxed_in": "r²SCAN+rVV10", "starting_structure": "a calculated one from the Alexandria database"}, "values": {"sites": {"Ta1": {"Vzz_1e21_V_per_m2": -16.5, "asymmetry": 0.0, "isotope": "181Ta", "quadrupole_coupling_size_MHz": 1262, "highest_NQR_line_MHz": 270}, "Ta2": {"Vzz_1e21_V_per_m2": -16.5, "asymmetry": 0.0, "isotope": "181Ta", "quadrupole_coupling_size_MHz": 1263, "highest_NQR_line_MHz": 271}, "V": {"Vzz_1e21_V_per_m2": -5.42, "asymmetry": 0.0, "Vzz_axis": "along c", "isotope": "51V", "quadrupole_coupling_size_MHz": 6.82, "highest_NQR_line_MHz": 1.46}, "Se1": {"Vzz_1e21_V_per_m2": -9.44, "asymmetry": 0.0}, "Se2": {"Vzz_1e21_V_per_m2": -9.86, "asymmetry": 0.0}, "S1": {"Vzz_1e21_V_per_m2": -3.58, "asymmetry": 0.0, "isotope": "33S", "quadrupole_coupling_size_MHz": 6.01, "highest_NQR_line_MHz": 3.0}, "S2": {"Vzz_1e21_V_per_m2": -3.34, "asymmetry": 0.0, "isotope": "33S", "quadrupole_coupling_size_MHz": 5.61, "highest_NQR_line_MHz": 2.8}, "S3": {"Vzz_1e21_V_per_m2": -3.37, "asymmetry": 0.0, "isotope": "33S", "quadrupole_coupling_size_MHz": 5.66, "highest_NQR_line_MHz": 2.83}, "S4": {"Vzz_1e21_V_per_m2": -3.51, "asymmetry": 0.0, "isotope": "33S", "quadrupole_coupling_size_MHz": 5.88, "highest_NQR_line_MHz": 2.94}}}, "ground_state": {"method": "r²SCAN+rVV10", "program": "dft", "energy_above_hull_meV_per_atom": 30, "magnetic_order": "ferromagnetic", "kind_of_order_is_decided_in_this_method": false}, "notes_on_the_results": {"notes": ["At Ta1, Ta2, Se1, Se2, S1, S2, S3 and S4, a coarser mesh of k-points may change the gradient by up to a quarter, or by 0.04 × 10²¹ V/m² where it is small.", "The remaining notes are on the crystal's structure and ground state.", "The crystal's relaxation began in space group P3m1 with 9 atoms in the primitive cell, and didn't keep that symmetry.", "The magnetic order is undecided, since the lowest states are too close to rank with confidence."]}, "run_times": {"this_property": ["r²SCAN+rVV10 single point with electric field gradients, 3 runs (9 atoms, spin-polarised): from 2.8 min (1,200 k-points) to 9.9 min (2,352 k-points) on 16 vCPUs (AMD EPYC), summing to 18 min.", "r²SCAN+rVV10 single point (9 atoms, 512 k-points, spin-polarised): 3.6 min on 16 vCPUs (AMD EPYC).", "Together these used 5.8 vCPU-hours."]}}